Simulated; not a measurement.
{"material": "Pbcn V₂C(010) on P-3m1 HfTe₂(0001)", "family": "joints between two conductors", "design": {"substrate": "HfTe2", "film": "V2C", "fit": 1}, "method": "One abrupt interface between two stoichiometric slabs in vacuum, at 0 K, with the film strained to the substrate. Indices are on the axes of each space group's standard setting. Each crystal was relaxed beforehand in r²SCAN+rVV10 in VASP. The learned potential PET-MAD ranked its faces and endings, and with D3 chose the arrangement, and but for magnetic metals and some other magnets set the film's thinning and inner displacements and each slab's far face, which DFT holds as they are. r²SCAN+rVV10 in our DFT code (PAW, 480 eV, dipole correction) relaxed up to 6 Å on each side of the interface, and the same atoms of each slab alone, for up to three pairs of endings. The values are those of the pair with the highest work of separation less the cost of its two cuts, which is the potential's less what the bare slabs gain in DFT.", "check_against_measurements": {"summary": "The works were compared with published values for 30 pairs. The 6 pairs of solid elements, whose values rest on estimated surface energies, were 0.27 J/m² off (root mean square), but the 24 of a metal on a carbide, nitride or boride, mostly measured as liquid drops and then raised by 28% (the median by which the solid metals' calculated surface energies exceed their liquids' measured surface tensions), were 1.3 J/m² too high on average, and their differences hardly beat predicting none (1.15 against 1.26 J/m²). The work functions of 41 faces, nearly all of elements, were 0.31 eV off, and 0.11 eV too low on average. Works between other compounds, and the distance, are unchecked. About a fifth of the library was added after this comparison: most of its magnets, ordered alloys and semimetals, every crystal of over 24 atoms, and those with Pr, Nd or a noble gas.", "properties": {"work of separation": {"bar": "missed, with an error in a change of 1.18 J/m², against a bar of 0.45 and 1.44 for predicting no change", "least_change_taken_as_resolved": "1.45 J/m²"}, "contact potential": {"bar": "missed, with an error in a change of 0.41 eV, against a bar of 0.30 and 0.82 for predicting no change", "least_change_taken_as_resolved": "0.45 eV"}}}, "warnings": ["Nothing tests how far the two crystals would react in time, or whether this interface could be grown. Other faces, endings or oxygen contents can give very different values."], "caution": "Some of these results are doubtful; see the notes after them.", "substrate": {"formula": "HfTe2", "space_group": "P-3m1", "lattice_lengths_A": [3.964, 3.964, 6.768], "face": "(0001)", "cells_in_the_ending": 1, "outer_planes_before_relaxing": "Te, Hf at 1.7 Å", "on_the_relaxed_bare_face": "each element's outermost atom lies at a depth of 0.0 Å for Te and 1.8 Å for Hf", "bare_work_function_eV": 4.85}, "film": {"formula": "V2C", "space_group": "Pbcn", "lattice_lengths_A": [4.504, 5.737, 4.997], "face": "(010)", "cells_in_the_ending": 1, "outer_planes_before_relaxing": "V₂C, V₂C at 1.5 Å, V₂C at 2.9 Å", "on_the_relaxed_bare_face": "each element's outermost atom lies at a depth of 0.0 Å for C and 0.1 Å for V", "note": "The lattice lengths are the unstrained crystal's, and the bare levels the strained film's.", "bare_work_function_eV": 3.72}, "fit": "4 cells of V₂C(010) on 7 of HfTe₂(0001), with [201] along [5-4-10], in 95.3 Å² and 162 atoms; the film is strained by +4.9% and +0.8% in the plane and −2.2% along its normal", "values": {"work_of_separation_J_per_m2": 1.34, "shortest_distance_across_A": 2.66, "contact_potential_eV": -1.13}, "standard_errors": {"work_of_separation_J_per_m2": 0.03, "contact_potential_eV": 0.08}, "definitions": {"work_of_separation_J_per_m2": "The energy to part the interface into two relaxed slabs, with the film still strained.", "shortest_distance_across_A": "The shortest distance between an atom of the substrate and one of the film.", "contact_potential_eV": "The film's work function less the substrate's, on the bare faces that join.", "standard_errors": "Rough allowances for tied endings, a field in a slab, charge in r²SCAN's bands or a semimetal's gap on the k-mesh. They aren't statistical, and leave out the method's own error."}, "search": ["the learned potential PET-MAD, with D3's dispersion, relaxed 32 placings of 2 pairs of endings, and has a work of separation of 1.48 J/m² for this one", "HfTe₂ ends, before relaxing and in one cell of its face, in Te, Hf at 1.7 Å", "V₂C ends, before relaxing and in one cell of its face, in V₂C, V₂C at 1.5 Å, V₂C at 2.9 Å"], "other_endings": ["in the same DFT with V₂C ending in V₂C, V₂C at 1.4 Å, V₂C at 2.9 Å, which ranks 0.02 J/m² behind: contact potential −1.29 eV and work of separation 1.39 J/m², with a bare work function of 3.57 eV for V₂C and V–Te nearest across (its joined cell's furthest atom, of C, moved 0.24 Å)", "another pair of endings ties with the first, in this ranking or in the potential's alone, so its values could have come first"], "bonding": "shortest distance across 2.66 Å (V–Te, the film's atom first); contacts within 1.17 times their covalent radii and 0.7 Å of both atoms' shortest: V–Te 10.5 per nm² at 2.66–3.18 Å", "structure": {"cell_A": [[-1.982, 10.299, 0.0], [-7.928, -6.866, 0.0], [0.0, 0.0, 38.4]], "symbols": "Te Hf Te Te Hf Te Te Hf Te Te Hf Te Te Hf Te Te Hf Te Te Hf Te Te Hf Te Te Hf Te Te Hf Te Te Hf Te Te Hf Te Te Hf Te Te Hf Te V V C C V V V V C C V V V V C C V V V V C C V V V V C C V V V V C C V V V V C C V V V V C C V V V V C C V V V V C C V V V V C C V V V V C C V V V V C C V V V V C C V V V V C C V V V V C C V V V V C C V V V V C C V V V V C C V V V V C C V V", "substrate_atoms": 42, "positions_from_the_learned_potential_A": [[-3.97, -2.29, 6.56], [-5.95, -3.44, 8.31], [-5.95, -1.14, 10.06], [-4.01, -2.29, 13.35], [-6.03, -3.37, 15.11], [-5.89, -1.14, 16.99], [-5.95, 1.14, 6.56], [-7.93, -0.01, 8.31], [-7.93, 2.29, 10.06], [-5.97, 1.18, 13.36], [-7.82, -0.06, 15.15], [-7.9, 2.28, 16.88], [-1.99, 1.14, 6.56], [-3.97, -0.01, 8.31], [-3.97, 2.29, 10.06], [-2.0, 1.12, 13.3], [-4.02, 0.01, 15.04], [-3.91, 2.32, 16.86], [-3.97, 4.57, 6.56], [-5.95, 3.42, 8.31], [-5.95, 5.72, 10.06], [-3.98, 4.57, 13.33], [-5.88, 3.44, 15.11], [-5.96, 5.81, 16.87], [-7.93, 4.57, 6.56], [-1.99, 10.29, 8.31], [-7.93, -4.58, 10.06], [-7.92, 4.59, 13.43], [-0.06, -0.01, 15.02], [-7.98, -4.63, 16.84], [-7.93, -2.29, 6.56], [-1.99, 3.42, 8.31], [-1.99, 5.72, 10.06], [-7.92, -2.26, 13.32], [-1.97, 3.41, 15.01], [-1.99, 5.72, 16.8], [-1.99, 8.01, 6.56], [-3.97, 6.86, 8.31], [-1.99, -1.14, 10.06], [-1.92, 7.97, 13.38], [-3.97, 6.89, 15.01], [-2.02, -1.15, 16.79], [-4.29, 6.82, 31.66], [-3.4, 3.66, 31.66], [-2.11, 2.24, 31.84], [-3.84, 5.24, 30.51], [-1.85, 5.73, 30.44], [-0.88, 3.05, 30.45], [-3.35, 3.87, 29.07], [-4.35, 6.61, 29.07], [-1.37, 4.38, 29.01], [-4.59, 3.1, 27.66], [-0.86, 3.01, 27.61], [-1.87, 5.76, 27.61], [-4.36, 6.61, 26.29], [-3.33, 3.87, 26.29], [-2.11, 2.24, 26.25], [-3.85, 5.24, 24.87], [-1.85, 5.75, 24.81], [-0.88, 3.02, 24.82], [-3.35, 3.87, 23.49], [-4.34, 6.6, 23.49], [-1.37, 4.38, 23.44], [-4.59, 3.07, 22.12], [-0.89, 3.03, 22.01], [-1.83, 5.78, 22.06], [-4.31, 6.64, 20.68], [-3.4, 3.79, 20.68], [-2.11, 2.23, 20.55], [-3.85, 5.21, 19.38], [-1.93, 5.52, 19.47], [-0.77, 3.13, 19.35], [-0.82, 0.81, 31.66], [-1.91, 7.96, 31.66], [-8.55, -0.33, 31.84], [-2.36, 9.53, 30.51], [-8.29, 3.15, 30.44], [-7.32, 0.47, 30.45], [-1.86, 8.16, 29.07], [-0.88, 0.61, 29.07], [-7.81, 1.81, 29.01], [-3.1, 7.39, 27.66], [-7.31, 0.43, 27.61], [-8.31, 3.18, 27.61], [-0.89, 0.6, 26.29], [-1.85, 8.16, 26.29], [-8.55, -0.34, 26.25], [-2.36, 9.53, 24.87], [-8.29, 3.18, 24.81], [-7.33, 0.44, 24.82], [-1.86, 8.17, 23.49], [-0.87, 0.6, 23.49], [-7.81, 1.8, 23.44], [-3.11, 7.38, 22.11], [-7.32, 0.45, 22.01], [-8.29, 3.2, 22.06], [-0.82, 0.67, 20.68], [-1.9, 8.11, 20.67], [-8.53, -0.32, 20.55], [-2.34, 9.54, 19.39], [-8.37, 2.98, 19.44], [-7.24, 0.54, 19.23], [-5.77, 2.53, 31.66], [-4.89, -0.63, 31.66], [-3.6, -2.05, 31.84], [-5.33, 0.95, 30.51], [-3.34, 1.44, 30.44], [-2.37, -1.24, 30.45], [-4.83, -0.42, 29.07], [-5.83, 2.32, 29.07], [-2.85, 0.09, 29.01], [-6.08, -1.2, 27.66], [-2.35, -1.29, 27.61], [-3.36, 1.47, 27.61], [-5.85, 2.32, 26.29], [-4.82, -0.42, 26.29], [-3.6, -2.05, 26.25], [-5.33, 0.95, 24.87], [-3.34, 1.46, 24.81], [-2.37, -1.27, 24.82], [-4.84, -0.43, 23.49], [-5.83, 2.31, 23.5], [-2.86, 0.09, 23.44], [-6.08, -1.2, 22.1], [-2.39, -1.31, 22.05], [-3.33, 1.44, 22.01], [-5.82, 2.33, 20.7], [-4.88, -0.48, 20.66], [-3.62, -2.09, 20.55], [-5.37, 0.94, 19.36], [-3.45, 1.32, 19.37], [-2.29, -1.06, 19.47], [-7.26, -1.76, 31.66], [-6.37, -4.92, 31.66], [-7.06, 3.96, 31.84], [-6.82, -3.34, 30.51], [-4.83, -2.85, 30.44], [-5.84, 4.76, 30.45], [-6.32, -4.71, 29.07], [-7.32, -1.97, 29.07], [-6.32, 6.1, 29.01], [-7.56, -5.49, 27.66], [-5.82, 4.72, 27.61], [-4.85, -2.82, 27.61], [-7.33, -1.97, 26.29], [-6.31, -4.71, 26.29], [-7.07, 3.95, 26.25], [-6.82, -3.34, 24.87], [-4.83, -2.83, 24.81], [-5.84, 4.73, 24.82], [-6.32, -4.71, 23.5], [-7.31, -1.97, 23.49], [-6.33, 6.1, 23.44], [-7.56, -5.46, 22.12], [-5.84, 4.7, 22.06], [-4.83, -2.85, 22.01], [-7.28, -1.92, 20.67], [-6.33, -4.74, 20.69], [-7.06, 3.95, 20.6], [-6.78, -3.34, 19.37], [-4.9, -2.95, 19.24], [-5.75, 4.9, 19.43]], "relaxed_positions_A": [[-3.97, -2.29, 6.56], [-5.95, -3.44, 8.31], [-5.95, -1.14, 10.06], [-4.0, -2.29, 13.33], [-6.01, -3.39, 15.07], [-5.88, -1.15, 16.96], [-5.95, 1.14, 6.56], [-7.93, -0.01, 8.31], [-7.93, 2.29, 10.06], [-5.95, 1.19, 13.34], [-7.83, -0.05, 15.11], [-7.9, 2.28, 16.87], [-1.99, 1.14, 6.56], [-3.97, -0.01, 8.31], [-3.97, 2.29, 10.06], [-1.99, 1.12, 13.29], [-4.01, 0.01, 15.03], [-3.89, 2.32, 16.83], [-3.97, 4.57, 6.56], [-5.95, 3.42, 8.31], [-5.95, 5.72, 10.06], [-3.97, 4.58, 13.33], [-5.9, 3.44, 15.1], [-5.95, 5.81, 16.86], [-7.93, 4.57, 6.56], [-1.99, 10.29, 8.31], [-7.93, -4.58, 10.06], [-7.9, 4.58, 13.39], [-0.02, 0.0, 15.01], [-7.96, -4.61, 16.81], [-7.93, -2.29, 6.56], [-1.99, 3.42, 8.31], [-1.99, 5.72, 10.06], [-7.92, -2.26, 13.29], [-1.95, 3.42, 14.99], [-1.97, 5.72, 16.78], [-1.99, 8.01, 6.56], [-3.97, 6.86, 8.31], [-1.99, -1.14, 10.06], [-1.92, 7.98, 13.37], [-3.98, 6.89, 15.01], [-1.99, -1.12, 16.76], [-4.29, 6.82, 31.63], [-3.41, 3.66, 31.63], [-2.11, 2.24, 31.81], [-3.85, 5.24, 30.48], [-1.86, 5.73, 30.41], [-0.88, 3.05, 30.42], [-3.35, 3.87, 29.05], [-4.35, 6.62, 29.05], [-1.37, 4.39, 28.98], [-4.59, 3.1, 27.63], [-0.87, 3.01, 27.59], [-1.88, 5.76, 27.59], [-4.36, 6.61, 26.26], [-3.34, 3.87, 26.26], [-2.12, 2.24, 26.22], [-3.85, 5.24, 24.84], [-1.86, 5.75, 24.79], [-0.89, 3.02, 24.79], [-3.35, 3.86, 23.47], [-4.35, 6.62, 23.47], [-1.36, 4.38, 23.42], [-4.59, 3.09, 22.08], [-0.89, 3.03, 22.0], [-1.85, 5.76, 22.03], [-4.36, 6.65, 20.68], [-3.36, 3.82, 20.67], [-2.12, 2.24, 20.54], [-3.86, 5.24, 19.39], [-1.96, 5.58, 19.43], [-0.79, 3.15, 19.34], [-0.82, 0.81, 31.63], [-1.92, 7.96, 31.63], [-8.55, -0.33, 31.81], [-2.36, 9.53, 30.48], [-8.3, 3.15, 30.41], [-7.33, 0.47, 30.42], [-1.86, 8.16, 29.05], [-0.88, 0.61, 29.05], [-7.81, 1.81, 28.98], [-3.11, 7.39, 27.63], [-7.31, 0.43, 27.59], [-8.32, 3.19, 27.59], [-0.89, 0.6, 26.26], [-1.85, 8.16, 26.26], [-8.56, -0.34, 26.22], [-2.36, 9.53, 24.84], [-8.3, 3.18, 24.79], [-7.33, 0.44, 24.79], [-1.86, 8.16, 23.47], [-0.88, 0.61, 23.46], [-7.81, 1.8, 23.41], [-3.11, 7.38, 22.07], [-7.32, 0.46, 21.98], [-8.31, 3.19, 22.04], [-0.88, 0.66, 20.65], [-1.86, 8.1, 20.68], [-8.52, -0.33, 20.54], [-2.34, 9.52, 19.4], [-8.37, 2.97, 19.44], [-7.25, 0.59, 19.25], [-5.78, 2.53, 31.63], [-4.89, -0.63, 31.63], [-3.6, -2.05, 31.81], [-5.34, 0.95, 30.48], [-3.34, 1.44, 30.41], [-2.37, -1.24, 30.42], [-4.84, -0.42, 29.05], [-5.84, 2.32, 29.05], [-2.86, 0.09, 28.98], [-6.08, -1.19, 27.63], [-2.36, -1.28, 27.59], [-3.36, 1.47, 27.59], [-5.85, 2.32, 26.26], [-4.82, -0.42, 26.26], [-3.6, -2.05, 26.22], [-5.34, 0.95, 24.84], [-3.34, 1.46, 24.79], [-2.38, -1.27, 24.79], [-4.85, -0.43, 23.46], [-5.83, 2.33, 23.48], [-2.86, 0.09, 23.42], [-6.08, -1.19, 22.05], [-2.39, -1.29, 22.03], [-3.34, 1.45, 22.0], [-5.84, 2.35, 20.69], [-4.84, -0.46, 20.65], [-3.64, -2.07, 20.53], [-5.36, 0.97, 19.37], [-3.45, 1.31, 19.36], [-2.27, -1.1, 19.43], [-7.26, -1.76, 31.63], [-6.38, -4.92, 31.63], [-7.07, 3.96, 31.81], [-6.82, -3.34, 30.48], [-4.83, -2.85, 30.41], [-5.84, 4.76, 30.42], [-6.32, -4.71, 29.05], [-7.32, -1.97, 29.05], [-6.33, 6.1, 28.98], [-7.57, -5.49, 27.63], [-5.82, 4.72, 27.59], [-4.85, -2.82, 27.59], [-7.34, -1.97, 26.26], [-6.31, -4.71, 26.26], [-7.07, 3.95, 26.22], [-6.82, -3.34, 24.84], [-4.83, -2.83, 24.79], [-5.84, 4.73, 24.79], [-6.33, -4.72, 23.47], [-7.31, -1.96, 23.46], [-6.34, 6.1, 23.41], [-7.57, -5.48, 22.06], [-5.83, 4.72, 22.04], [-4.84, -2.84, 21.99], [-7.32, -1.93, 20.65], [-6.31, -4.75, 20.68], [-7.06, 3.95, 20.59], [-6.82, -3.35, 19.38], [-4.92, -3.0, 19.27], [-5.76, 4.91, 19.4]], "largest_force_eV_per_A": 0.021}, "notes_on_the_results": {"warnings": ["HfTe₂ has few states at its Fermi level, which its faces, strain or doping can therefore move, and it's calculated without spin–orbit coupling."]}, "run_times": ["structure search with the learned potential PET-MAD and D3 (162 atoms): 143 s on 16 vCPUs (Intel Xeon).", "r²SCAN+rVV10 relaxation of a slab in our DFT code, 5 runs (42 to 162 atoms): 24 to 756 s each on 16 vCPUs (AMD EPYC).", "r²SCAN+rVV10 single point of a slab in our DFT code, 4 runs (120 to 162 atoms): 54 to 810 s each on 60 vCPUs (AMD EPYC, Intel Xeon).", "r²SCAN+rVV10 single point of a slab in our DFT code (42 atoms): 154 s on 16 vCPUs (AMD EPYC)."]}